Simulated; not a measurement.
{"formula": "Ac(CN2)F", "space_group": "Cmcm", "property": "band gap", "method": {"name": "HSE06, without phonons or spin–orbit coupling, but for the values that name the coupling", "program": "dft"}, "notes": ["The change that spin–orbit coupling makes to the gap is from HSE06 made self-consistent with it.", "Coordinates of k are in the reciprocal axes of the conventional cell."], "structure": {"cell": {"a": 4.057, "b": 8.829, "c": 8.087}, "sites": [["Ac", "4c", 0, 0.2792, 0.25], ["C", "4a", 0, 0, 0], ["N", "8f", 0, 0.13, 0.5523], ["F", "4c", 0, 0.5803, 0.25]], "relaxed_in": "r²SCAN", "starting_structure": "a guess, made by putting other elements into another crystal's structure, and relaxing or resizing it with learned potentials"}, "values": {"band_gap_eV": 4.39, "gap_type": "direct", "valence_top_at": "zone-boundary point k = (0, 1, 0)", "conduction_bottom_at": "zone-boundary point k = (0, 1, 0)", "least_direct_gap_eV": 4.39, "band_gap_with_spin_orbit_eV": 4.37, "least_direct_gap_with_spin_orbit_eV": 4.37}, "ground_state": {"method": "r²SCAN", "program": "dft", "energy_above_hull_meV_per_atom": 0, "band_gap_eV": 3.66, "band_gap_with_spin_orbit_eV": 3.65, "magnetic_order": "none"}, "notes_on_the_results": {"on_the_method": {"known_error": "In our tests on ten ionic halides to which it gave 4 to 6 eV, HSE06 was 1.1 to 2.6 eV narrower than the measured band gap."}}, "run_times": {"this_property": ["HSE06 single point with band energies (10 atoms, 75 k-points, bands at 1 k-point): 14 s on 16 vCPUs (AMD EPYC).", "HSE06 single point (10 atoms, 24 k-points): 7 s on 16 vCPUs (AMD EPYC).", "HSE06+SOC single point (10 atoms, 24 k-points): 3.3 min on 16 vCPUs (Intel Xeon).", "Together these used 58 vCPU-minutes."]}}